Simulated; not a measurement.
{"formula": "ZnS", "space_group": "P6_3mc", "property": "point defect", "of": {"defect": "Al on Zn's site", "site": ["Zn", "2b", "1/3", "2/3", 0.1668]}, "method": {"name": "HSE06 supercell at one k-point, with the atoms relaxed from where r²SCAN left them after a search in PBEsol, and corrected for its size, with r²SCAN's changes of energy in a larger supercell of 192 atoms", "program": "VASP 6.6.1, with our DFT code for the band gap and the permittivities, and pydefect 0.10.1 for the correction", "known_error": "Twenty donors' levels were 0.13 eV from measured ones on average, but the eight deeper than 0.1 eV were 0.3 off and the worst 1.2; those tests had no larger supercell and no relaxation in the hybrid."}, "notes": ["Only the nearest neighbours are listed, so longer bonds may be left out. An element's sites are numbered in the order in which the structure lists them.", "The remaining notes are on the crystal's structure and ground state.", "The gap in r²SCAN is typically 20 to 30% too narrow, by our tests."], "caution": "Some of these results are doubtful; see the notes after them.", "structure": {"cell": {"a": 3.81, "c": 18.689}, "sites": [["Zn", "2a", 0, 0, 0], ["Zn", "2b", "1/3", "2/3", 0.1668], ["Zn", "2b", "1/3", "2/3", 0.8332], ["S", "2a", 0, 0, 0.1251], ["S", "2b", "1/3", "2/3", 0.2916], ["S", "2b", "1/3", "2/3", 0.9581]], "relaxed_in": "r²SCAN", "starting_structure": "a calculated one from the Materials Project"}, "values": {"host_band_gap_eV": 3.39, "stable_charges": [1, 0], "transition_levels": [{"charges": "+1/0", "above_valence_band_eV": 3.35, "below_conduction_band_eV": 0.04, "kind": "shallow donor"}]}, "measured": ["Measured on ZnS (phase not stated): defect level below the conduction band 180 meV (for Al, donor).", "Measured on ZnS (phase not stated): defect level below the conduction band 0.074 eV (single crystal, for Al, shallow donor, thermal ionisation energy).", "Measured on ZnS (phase not stated): defect level below the conduction band 100 meV (for Al, donor).", "Measured on ZnS (phase not stated): defect level below the conduction band 0.18 eV (for Al, donor).", "Measured on ZnS (phase not stated): defect level below the conduction band 0.1 eV (for Al, donor, approximate)."], "ground_state": {"method": "r²SCAN", "program": "our DFT code", "energy_above_hull_meV_per_atom": 0, "magnetic_order": "none"}, "notes_on_the_results": {"notes": ["Charges from +1 to −1 were calculated, in a supercell of 84 atoms whose images lie 10.1 Å apart. There, at one mean-value k-point, away from Γ, VASP relaxed 39 defect structures with PBEsol, and then, with r²SCAN, the best at each charge that the defect held. A relaxation stops, often at its first step in the second functional, once it is predicted to gain under 4 meV more in the first or 8 meV in the second, and that gain is counted. One that runs out of steps may have up to 50 meV left. The size correction (after Kumagai and Oba) uses a static permittivity of 8.4 to 8.6 by axis. Each of three sites of Zn had its own search through the charges. The numbers here are for the site Zn2, on which the defect costs least in r²SCAN, to within 0.05 eV, at a charge of +1.", "VASP then relaxed the perfect cell and three of the defect's structures in HSE06, on the same lattice. The perfect cell's atoms moved by up to 0.01 Å, which gained 0.00 eV, and the defect's structures were given the same moves beforehand. The valence-band top is the perfect cell's highest level, moved by r²SCAN's step from its k-point to the true top, and the gap of 3.4 eV is HSE06's by our DFT code.", "With r²SCAN, VASP also relaxed the states that are stable or nearly so in a larger supercell, of 192 atoms whose images lie 15.2 Å apart, and corrected them likewise. That changed their energies by −0.01 eV at +1. HSE06 wasn't run in that cell, and its energies at those charges are given the same changes.", "As the Fermi level rises through the gap, the defect's charge goes from +1 to 0. (+1/0) is shallow: no deeper state of its electron was found, and a hydrogen-like model with a calculated band mass of 0.2 free-electron masses binds it by roughly 0.039 eV. No negative state was found to be stable in the gap (though the crossing (+1/−1) lies only 0.29 eV inside the conduction band).", "Counting from the valence-band top, the study from r²SCAN's energies, in the same gap, has (+1/0) shallow, about 0.039 eV from the conduction-band bottom by a hydrogen-like model.", "At a charge of +1, it has 4 S at 2.27 Å, where Zn had 4 S at 2.33 Å.", "At a charge of −1 it can rearrange, but the best such structure that was found misses being stable by 0.62 eV where it comes nearest: it has 4 S at 2.32 to 2.52 Å and 1 Zn at 2.60 Å, where Zn had 4 S at 2.33 Å, and lies 0.5 Å off the site, and one Zn atom has moved 0.9 Å towards the defect's site.", "The defect's own relaxation in HSE06 gained 0.02 eV at +1, 0.02 eV at 0 and 0.02 eV at −1.", "The levels on the other sites are only for information, and are from r²SCAN's energies in the first supercell, counted from HSE06's valence-band top. On Zn3 it costs 0.01 eV more in mid-gap, and has (+1/0) shallow, about 0.039 eV from the conduction-band bottom by a hydrogen-like model. On Zn1 it costs 0.02 eV more in mid-gap, and has (+1/0) shallow, about 0.039 eV from the conduction-band bottom by a hydrogen-like model.", "A shallow level's depth isn't the hybrid's own, since the model takes its mass and permittivity from the study in r²SCAN. HSE06 often makes so wide a gap too narrow, by a few tenths of an eV or, in the widest, by over 2 eV, so levels may lie further from one edge or both than is given, and one just inside the true gap may be missed.", "Another form of this crystal is 1 meV per atom lower, so this one may be unstable to a distortion that this supercell can't hold."]}, "run_times": {"this_property": ["Our DFT code, r²SCAN single point (12 atoms, 72 k-points): 22 s on 4 vCPUs (Intel Xeon).", "Our DFT code, HSE06 single point (12 atoms, 72 k-points): 31 s on 16 vCPUs (AMD EPYC).", "Our DFT code, r²SCAN single point with band energies (12 atoms, 128 k-points, bands at 4 k-points): 31 s on 4 vCPUs (Intel Xeon).", "Our DFT code, r²SCAN DFPT Γ-point phonons, permittivity and Born charges with their ground state (12 atoms, 98 k-points, further k-points of its own for the field's response): 44 s on 16 vCPUs (AMD EPYC).", "pydefect, finite-size charge corrections, 54 runs: 2 to 5 s each on 4 vCPUs, summing to 2.4 min.", "Its runs, timed or not, include those on the perfect crystal, and the semilocal search for the defect's structures."]}}